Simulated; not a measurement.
{"formula": "KMgBO3", "space_group": "P2_13", "property": "second-order optical susceptibility", "method": {"name": "r²SCAN perturbation theory to third order, for the electrons at low frequency with the ions held", "program": "The DFT code, with our own scripts for the figures over directions", "known_error": "In our tests on 17 crystals with gaps over 1.5 eV in r²SCAN, a main entry was typically 15% from the one measured with infrared light and at worst 3 times it, in NaNO₂, and small entries were far rougher."}, "notes": ["The response has local fields but no excitons, and keeps r²SCAN's own gap, which is about 5.1 eV on its k-mesh, though a mesh can miss the band edges.", "d is half of χ⁽²⁾, in Voigt's notation with x, y and z along a, b and c. Symmetry, and Kleinman's at low frequency, gives the entries that aren't listed, and all change sign in the inverted crystal.", "A powder's d is Kurtz and Perry's root mean square over orientations, which ignores phase matching. The largest d is a size, without its sign.", "Miller's ratio is the powder's d over the cube of the mean linear susceptibility.", "A direction in square brackets is a lattice vector's.", "The remaining notes are on the crystal's structure and ground state.", "The gap in r²SCAN is typically 20 to 30% too narrow, by our tests."], "structure": {"cell": {"a": 6.813}, "sites": [["K", "4a", 0.1152, 0.1152, 0.1152], ["Mg", "4a", 0.3939, 0.3939, 0.3939], ["B", "4a", 0.8444, 0.8444, 0.8444], ["O", "12b", 0.0047, 0.3345, 0.7891]], "relaxed_in": "r²SCAN", "starting_structure": "a measured one from the Crystallography Open Database"}, "values": {"powder_d_pm_per_V": 0.1, "largest_d_with_pump_and_harmonic_polarised_alike_pm_per_V": 0.14, "light_polarised_for_that_d": "along [111]", "d_pm_per_V": {"d14": 0.12}, "refractive_index": 1.54, "miller_ratio_pm_per_V": 0.04}, "ground_state": {"method": "r²SCAN", "program": "dft", "energy_above_hull_meV_per_atom": 1, "magnetic_order": "none"}, "run_times": {"this_property": ["r²SCAN DFPT Raman tensors and χ⁽²⁾ with their ground state (24 atoms, 3×3×3 k-mesh, further k-points of its own for the field's response): 41 s on 16 vCPUs (Intel Xeon)."]}}